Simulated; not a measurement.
{"formula": "Y2Ni4As3P", "space_group": "P-4m2", "property": "band gap", "method": {"name": "HSE06, without phonons or spin–orbit coupling", "program": "dft", "known_error": "In our tests HSE06 closed several narrow gaps, of up to 0.3 eV, and an optical one of 0.75 eV. A zero can also be false where the real crystal has a lower symmetry."}, "structure": {"cell": {"a": 4.1, "c": 9.21}, "sites": [["Y", "2g", 0, 0.5, 0.2534], ["Ni", "1a", 0, 0, 0], ["Ni", "1b", 0.5, 0.5, 0], ["Ni", "2g", 0, 0.5, 0.613], ["As", "1c", 0.5, 0.5, 0.5], ["As", "2g", 0, 0.5, 0.8676], ["P", "1d", 0, 0, 0.5]], "relaxed_in": "r²SCAN", "starting_structure": "a calculated one from the Alexandria database"}, "values": {"band_gap_eV": 0.0}, "ground_state": {"method": "r²SCAN", "program": "dft", "energy_above_hull_meV_per_atom": 77, "band_gap_eV": 0.0, "magnetic_order": "none"}, "run_times": {"this_property": ["HSE06 single point with band energies (10 atoms, 147 k-points, bands at 9 k-points): 46 s on 16 vCPUs (AMD EPYC)."]}}